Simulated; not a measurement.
{"material": "A free film of tetragonal (P4₂/nmc) HfO2 with (001) faces, 6 layers of cations thick, at its crystal's own lattice, with 1 × (3 O replaced by 2 N) on each face of the cell", "series": ["A free film of tetragonal (P4₂/nmc) HfO2 with (001) faces, 6 layers of cations thick, at its crystal's own lattice, with both faces ended alike. What changes is the ending.", "A free film of HfO2 with faces that come from the fluorite cube's {100}, 6 layers of cations thick, at its crystal's own lattice, with 1 × (3 O replaced by 2 N) on each face of the cell. What changes is the phase and its face.", "A free film of a compound in the phase tetragonal (P4₂/nmc) with (001) faces, 6 layers of cations thick, at its crystal's own lattice, with 1 × (3 O replaced by 2 N) on each face of the cell. What changes is the compound."], "method": "Plane-wave PAW DFT in VASP 6.6.1, with static nuclei and a 600 eV cutoff, on a neutral periodic film of Hf12O18N4 with 14 Å of vacuum and a dipole correction. It was cut from the crystal's r²SCAN+rVV10 structure (indexed on a cell of 3.565, 3.565 and 5.157 Å at 90.0°, 90.0° and 90.0°), with a face of 5.042 × 5.042 Å at 90.0°. Energies are on a 2×2 k-mesh that is shifted off Γ. Levels are on a 2×2 one with Γ, which can miss a band's edge, and so are HSE06's energies, as differences from r²SCAN+rVV10's. One-shot HSE06 is HSE06's energy and levels on r²SCAN+rVV10's orbitals, without self-consistency. There is no vibrational energy, substrate or electrode. The learned potential PET-MAD, with an electrostatic term of ours, relaxed 618 arrangements of a face on 1 cut of the crystal, with the inside held, and then 38 whole films. It also relaxed 1 start made from the forms that like films take at another thickness or strain, in a smaller cell or in a like compound. With steps from PET-MAD, r²SCAN+rVV10 relaxed 8 structures, and this is the lowest. The others ended +0.03, +1.65, +1.65, +1.96, +2.04, +2.06 and +2.06 eV from it. One that only DFT keeps may have little or no barrier against leaving its phase. No larger cell was searched, and no other phase unless this film or a like one fell into it. Every atom was free, with no symmetry. The other functionals' values are single points on that structure and on its crystal's. By our own marks, a film keeps its phase if at most a twentieth of its middle layers' bonds break, as few are new, and as vectors they lie within 0.3 Å of the crystal's on average, and keep 40% of the differences between their lengths. A bond that moves by over 1.2 Å counts as broken.", "known_errors": ["We have no measured energy for this sort of ending.", "The crystals' ionisation energies in HSE06, one-shot or self-consistent, against 9 from photoemission on oxides and GaN: 7% off on average (our mark is 10%), and 3 are too large in size; the changes between them are 71% off (mark 50%), and 24 of 27 go the right way. This missed our marks.", "A search with twice the effort, from another seed, found a lower form, by over 0.02 J/m², in 3 of 34 films with an ending or moved ions that keep their phase. The largest gain was 0.09 J/m², or 8% of their mean surface energy.", "The records give the forms so found, but a film with no such start may have missed as much.", "In PBEsol, Quantum ESPRESSO's energies for each area differ from VASP's by 1.1% on average, in 82 of our bare films.", "On average over the 348 of our bare HfO2 films that had both, one-shot HSE06 differs from self-consistent HSE06 by 0.3% in the energy for each area, +0.05 eV (+0.6%) in the ionisation energy and +0.13 eV (+2.5%) in the gap.", "Another code, our DFT code, with its own PAW files, puts the polar, antipolar and tetragonal crystals' r²SCAN+rVV10 energies over the monoclinic's within 2.1 meV per cation of VASP's, and within 3.5%."], "doubts": ["Some of these results are doubtful; see the notes after them."], "thickness_at_the_crystal's_density_nm": 1.55, "r²SCAN+rVV10_phase": "Of the 48 bonds that its middle has as cut, it has broken 6, and it has made 0 new. As vectors they lie 0.51 Å from the crystal's, and have 112% of the differences between their lengths. The coordination there is 6.9. So it has left its phase, as it was cut. Of the compound's crystals that we calculated, each turned and strained to fit, the nearest to its middle is polar orthorhombic (Pca2₁), with the atoms a root-mean-square 0.12 Å off, and the next is rhombohedral (R3), at 0.27 Å.", "energies": {"about": "The film's energy over that of its crystal and the gases, for the area of its two faces, so it's their mean. The cell takes up 4 NH3 and gives off 6 H2O, as free molecules at 0 K.", "excess_energy_J_per_m2": {"r²SCAN+rVV10": 5.104, "r²SCAN": 4.754, "PBEsol": 4.354, "LDA": 4.907, "one-shot HSE06": 4.276, "HSE06": 4.269, "spread_as_percent_of_the_main_value": 16}, "the_compound's_usual_phase": "monoclinic (P2₁/c)", "the_film's_energy_over_that_phase's_crystal_and_the_gases_meV_per_cation": {"r²SCAN+rVV10": 1477.5, "r²SCAN": 1404.8, "PBEsol": 1286.3, "LDA": 1412.2, "one-shot HSE06": 1286.2, "HSE06": 1283.7}, "its_own_crystal's_part_of_that_meV_per_cation": {"r²SCAN+rVV10": 127.8, "r²SCAN": 147.5, "PBEsol": 134.8, "LDA": 114.6, "one-shot HSE06": 155.5, "HSE06": 154.7}, "coverage": "3.93 × (3 O replaced by 2 N) per nm²", "energy_of_the_change_from_the_bare_film_eV": {"for": "each (3 O replaced by 2 N)", "r²SCAN+rVV10": 5.283, "r²SCAN": 5.186, "PBEsol": 4.618, "LDA": 5.012, "one-shot HSE06": 4.669, "HSE06": 4.665, "methods_agree_on_the_sign": "yes"}}, "r²SCAN+rVV10_stress": {"about": "The film's stress beyond its crystal's, as the mean of its two faces. It's positive where a face would shrink, and x is along the cell's first axis.", "excess_stress_N_per_m": {"xx": -1.11, "yy": -0.95, "xy": 4.94}}, "levels_eV": {"the_top's_vacuum_over_the_bottom's": {"r²SCAN+rVV10": 0.0, "r²SCAN": 0.0, "PBEsol": 0.0, "LDA": 0.0, "HSE06": 0.0}, "about_the_edges": "Against the vacuum beside each face. The film's own edges are its last filled and first empty levels, wherever in the film they lie.", "the_film's_own_edges": {"r²SCAN+rVV10": {"top": {"ionisation_energy": 7.02, "electron_affinity": 3.43}, "bottom": {"ionisation_energy": 7.02, "electron_affinity": 3.43}, "gap": 3.59}, "one-shot HSE06": {"top": {"ionisation_energy": 7.63, "electron_affinity": 3.02}, "bottom": {"ionisation_energy": 7.63, "electron_affinity": 3.02}, "gap": 4.61}, "HSE06": {"top": {"ionisation_energy": 7.65, "electron_affinity": 3.09}, "bottom": {"ionisation_energy": 7.65, "electron_affinity": 3.09}, "gap": 4.56}}}, "r²SCAN+rVV10_structure": {"about": "Coordinations are Hoppe's effective ones, with their weighted bond lengths. An anion's charge is Bader's, with its hydrogens'. A face's anions are those down to 1.2 Å under its outer layer of cations.", "space_group_within_0.05_A": "Pc", "its_cut_leaves_two_like_faces": true, "the_crystal": {"coordination": 6.8, "bond_A": 2.143, "bader_charge_e": 2.67, "anions": ["8 O on 4 cations at 2.21 Å, -1.33 e"]}, "layers_of_cations_from_the_top": {"coordination": [4.9, 6.1, 6.9, 6.9, 6.1, 4.9], "bond_A": [2.07, 2.125, 2.132, 2.132, 2.125, 2.07], "bader_charge_e": [2.46, 2.56, 2.66, 2.66, 2.56, 2.46]}, "spacings_between_them_A": [2.453, 2.582, 2.614, 2.583, 2.453], "their_changes_from_the_crystal's_percent": [-4.9, 0.2, 1.4, 0.2, -4.9], "each_face's_anions_and_any_foreign_ones_inside": {"top": ["2 N on 4 cations at 2.17 Å, -1.72 e", "2 O on 2 cations at 2.01 Å, -1.28 e"], "bottom": ["2 N on 4 cations at 2.17 Å, -1.72 e", "2 O on 2 cations at 2.01 Å, -1.28 e"]}, "cell_A": [[5.042, 0.0, 0.0], [0.0, 5.042, 0.0], [0.0, 0.0, 29.0]], "fractional_positions": {"O": "0.2435 0.2492 0.7589; 0.7464 0.7576 0.7379; 0.2497 0.2565 0.6723; 0.8127 0.8164 0.6143; 0.2646 0.2165 0.5891; 0.2753 0.7164 0.5855; 0.7801 0.3100 0.5746; 0.6625 0.8199 0.5208; 0.1844 0.2114 0.5027; 0.1844 0.7114 0.4973; 0.6625 0.3199 0.4792; 0.7801 0.8100 0.4254; 0.2752 0.2164 0.4145; 0.2645 0.7165 0.4109; 0.8126 0.3164 0.3857; 0.2495 0.7563 0.3277; 0.7461 0.2575 0.2621; 0.2431 0.7492 0.2411", "Hf": "0.4788 0.4796 0.7196; 0.0183 0.0261 0.7179; 0.4766 0.9951 0.6369; 0.0127 0.4727 0.6313; 0.9979 0.9616 0.5516; 0.4606 0.4605 0.5386; 0.4605 0.9605 0.4614; 0.9978 0.4616 0.4484; 0.0125 0.9727 0.3687; 0.4764 0.4949 0.3631; 0.0180 0.5260 0.2821; 0.4786 0.9794 0.2804", "N": "0.2551 0.7505 0.6806; 0.7464 0.2608 0.6779; 0.7462 0.7607 0.3221; 0.2548 0.2504 0.3194"}}, "notes_on_the_results": {"doubts": ["This film has left the phase that it was cut from, so its values are those of what it became, and its energy for each area isn't that phase's surface energy. ", "The bare film that its change counts from is only metastable, 0.19 J/m² over one that has left the phase, in r²SCAN+rVV10."]}, "run_times": ["a crystal's r²SCAN+rVV10 relaxation in VASP, with steps from PET-MAD, 6 runs (12 atoms): 264 to 519 s each on 8 vCPUs (AMD EPYC).", "a search of the faces with the learned potential PET-MAD, 5 runs (34 to 36 atoms): 127 to 396 s each on 16 vCPUs (AMD EPYC, Intel Xeon).", "a film's r²SCAN+rVV10 relaxation in VASP, with steps from PET-MAD, 11 runs (34 to 36 atoms): 387 to 2,151 s each on 16 vCPUs (AMD EPYC, Intel Xeon).", "relaxations with the learned potential PET-MAD, 4 runs (34 to 36 atoms): 26 to 46 s each on 8 vCPUs (AMD EPYC, Intel Xeon).", "a film's single points in VASP, in r²SCAN+rVV10, r²SCAN, PBEsol and the LDA, with Bader's charges by critic2, 2 runs (34 to 36 atoms): 533 to 677 s each on 16 vCPUs (AMD EPYC).", "a film's one-shot HSE06 single point in VASP, after one in r²SCAN+rVV10, 2 runs (34 to 36 atoms): 250 to 317 s each on 16 vCPUs (AMD EPYC, Intel Xeon).", "a film's HSE06 single point in VASP, after one in r²SCAN+rVV10, 2 runs (34 to 36 atoms): 1,336 to 1,938 s each on 32 vCPUs (Intel Xeon).", "a crystal's single points in VASP, in r²SCAN+rVV10, r²SCAN, PBEsol and the LDA, with Bader's charges by critic2, 2 runs (12 atoms): 239 to 288 s each on 8 vCPUs (AMD EPYC).", "a crystal's one-shot HSE06 single point in VASP, after one in r²SCAN+rVV10, 3 runs (12 atoms): 135 to 173 s each on 8 vCPUs (AMD EPYC).", "a crystal's HSE06 single point in VASP, after one in r²SCAN+rVV10 (12 atoms): 555 s on 16 vCPUs (AMD EPYC).", "a crystal's HSE06 single point in VASP, after one in r²SCAN+rVV10, 2 runs (12 atoms): 583 to 947 s each on 32 vCPUs (AMD EPYC).", "a crystal's r²SCAN+rVV10 relaxation in VASP, with steps from PET-MAD, 3 runs (12 to 24 atoms): 415 to 482 s each on 16 vCPUs (AMD EPYC).", "a crystal's single points in VASP, in r²SCAN+rVV10, r²SCAN, PBEsol and the LDA, with Bader's charges by critic2 (12 atoms): 176 s on 16 vCPUs (AMD EPYC).", "a molecule's r²SCAN+rVV10 relaxation in VASP, and its single points in the other functionals, 2 runs (3 to 4 atoms): 344 to 457 s each on 16 vCPUs (AMD EPYC, Intel Xeon)."]}